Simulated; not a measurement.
{"formula": "CsLiMnTe2", "space_group": "I-4m2", "property": "electric field gradients and quadrupole couplings", "method": {"name": "r²SCAN+rVV10", "program": "dft", "known_error": "In our tests on 74 crystals, none a known magnet or with a U, 83 quadrupole couplings lay typically 10% from the measured ones, but small ones can be far off, and in four salts with nearly degenerate d orbitals Fe's Mössbauer splittings were mostly 1.6 to 3 times too large."}, "notes": ["The gradients are for atoms at rest. Vzz is the tensor's principal value of largest size. A coupling is the size of eQVzz/h, for the isotope's tabulated quadrupole moment Q (Stone, IAEA, INDC(NDS)-0833, 2021).", "Spin–orbit coupling is left out, which can move the gradients at and beside Te. In our tests it moved some heavy elements' by next to nothing, and Bi's in Bi₂Se₃ by over half.", "The gradients are those of the magnetic state, whose order, uneven filling of the orbitals or slight distortion can give a site a gradient or an asymmetry that the structure's symmetry forbids. Where it makes a site's atoms differ, the largest is given. An NQR line leaves out the hyperfine field of that order, which would split it.", "The remaining notes are on the crystal's structure and ground state.", "Without a U, the gap in r²SCAN+rVV10 of a compound with moments on an open d shell can be several times too narrow.", "r²SCAN+rVV10 can choose the wrong magnetic order, or give one to a crystal that really has none."], "values": {"sites": {"Cs": {"Vzz_1e21_V_per_m2": -2.23, "asymmetry": 0.0, "isotope": "133Cs", "quadrupole_coupling_size_MHz": 0.185, "highest_NQR_line_MHz": 0.04}, "Li": {"Vzz_1e21_V_per_m2": 0.0}, "Mn": {"Vzz_1e21_V_per_m2": 1.28, "asymmetry": 0.0, "Vzz_axis": "along c", "isotope": "55Mn", "quadrupole_coupling_size_MHz": 10.2, "highest_NQR_line_MHz": 3.05}, "Te": {"Vzz_1e21_V_per_m2": 10.7, "asymmetry": 0.77}}}, "structure": {"cell": {"a": 4.539, "c": 15.416}, "sites": [["Cs", "2a", 0, 0, 0], ["Li", "2c", 0, 0.5, 0.25], ["Mn", "2d", 0, 0.5, 0.75], ["Te", "4e", 0, 0, 0.3514]], "relaxed_in": "r²SCAN+rVV10", "starting_structure": "a calculated one, made by putting other elements into a structure from the Materials Project or the Crystallography Open Database and relaxing it with the learned potential PET-OMat"}, "ground_state": {"method": "r²SCAN+rVV10", "program": "dft", "energy_above_hull_meV_per_atom": 0, "magnetic_order": "antiferromagnetic"}, "notes_on_the_results": {"notes": ["By Löwdin's projections, Mn's d orbitals hold 5.41 electrons, and dxy + dx²−y² − (dxz + dyz)/2 − dz² is +0.03, with z along the axis of Vzz. These counts move charge from anions to cations, so they compare only between sites with like neighbours, and to about 0.03 electron. A positive imbalance makes Vzz more positive, but uneven p orbitals, which aren't counted, often outweigh it.", "At Li, Vzz is under 0.005 in size, and is counted as zero."]}, "run_times": {"this_property": ["r²SCAN+rVV10 single point with electric field gradients (10 atoms, 120 k-points, spin-polarised): 19 s on 16 vCPUs (Intel Xeon).", "r²SCAN+rVV10 single point (10 atoms, 120 k-points, spin-polarised): 54 s on 16 vCPUs (Intel Xeon).", "Together these used 19 vCPU-minutes."]}}